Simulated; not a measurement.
{"formula": "KSn3As3", "space_group": "Pnma", "property": "relaxed structure and formation energy", "method": {"name": "r²SCAN+rVV10", "program": "dft", "known_error": "On compounds with a large volume per atom in our tests, it missed measured formation enthalpies by 0.06 eV per atom and volumes by 1.7% on average. Its competing phases and elements may have used any of our builds. Put on one zero, their energies agreed within 0.13 meV per atom in nine of ten, but about one magnetic run in fifty ended in another state."}, "notes": ["A learned potential took the relaxation's first steps, and DFT finished it. No distortion of lower symmetry was looked for, except any that an order of spins or orbitals brings, so the crystal may be unstable against one.", "The values with spin–orbit coupling rest on a further run, with no atom moved. All the others leave it out.", "The hull is built from a list of measured and predicted phases of these elements, in the same method. Most of those were relaxed by a learned potential and then loosely by DFT, which in a few left the potential's cell as it was.", "A label such as Sn1 counts that element's sites, in the structure's order.", "The formation energy is relative to bcc K, grey Sn and grey As.", "Our list of phases has no other structure of this formula, so none was compared."], "caution": "Some of these results are doubtful; see the notes after them.", "values": {"formation_energy_eV_per_atom": -0.321, "energy_above_hull_meV_per_atom": 0, "cohesive_energy_eV_per_atom": 3.25, "band_gap_eV": 0.65, "gap_is_direct": false, "least_direct_gap_eV": 0.89, "density_g_per_cm3": 5.08, "volume_Å3_per_atom": 28.96, "magnetic_order": "none", "formation_energy_with_spin_orbit_eV_per_atom": -0.319, "band_gap_with_spin_orbit_eV": 0.64, "least_direct_gap_with_spin_orbit_eV": 0.87, "dimensions_of_bonding": 3, "is_polar": false, "nearest_neighbours_Å": {"Sn–As": 2.59, "K–As": 3.34}, "neighbours": {"K": "6 As at 3.34 to 3.77 Å and 2 Sn at 3.75 Å [1 more As at 4.26 Å]", "Sn1": "2 As at 2.73 Å and 1 Sn at 2.95 Å [2 more As at 3.51 Å]", "Sn2": "4 As (1 at 2.59, 1 at 2.62 and 2 at 2.66 Å) [SnAs₄ tetrahedron, angles 101 to 114°]", "Sn3": "3 As (1 at 2.68 and 2 at 2.69 Å) and 1 Sn at 2.95 Å [SnAs₃, with angles of 99°]", "As1": "3 Sn (2 at 2.66 and 1 at 2.68 Å) and 3 K (2 at 3.47 and 1 at 3.77 Å)", "As2": "3 Sn (1 at 2.59 and 2 at 2.73 Å) and 2 K at 3.34 Å", "As3": "3 Sn (1 at 2.62 and 2 at 2.69 Å) and 1 K at 3.44 Å"}, "lowest_mixture_of_other_formulas": [{"formula": "KSn2As2", "space_group": "R-3m", "share_of_atoms": 0.714, "formation_energy_eV_per_atom": -0.37, "structure_is_by_analogy": true}, {"formula": "SnAs", "space_group": "I4mm", "share_of_atoms": 0.286, "formation_energy_eV_per_atom": -0.094, "structure_is_by_analogy": true}], "energy_above_that_mixture_meV_per_atom": -30}, "structure": {"cell": {"a": 10.279, "b": 4.1, "c": 19.242}, "sites": [["K", "4c", 0.2182, 0.25, 0.0426], ["Sn", "4c", 0.0145, 0.25, 0.6212], ["Sn", "4c", 0.3323, 0.25, 0.3516], ["Sn", "4c", 0.3874, 0.25, 0.7414], ["As", "4c", 0.0126, 0.25, 0.8806], ["As", "4c", 0.13, 0.25, 0.4321], ["As", "4c", 0.2762, 0.25, 0.2186]], "relaxed_in": "r²SCAN+rVV10", "before_relaxation": {"source": "a calculated one from the Materials Project", "space_group": "Pnma", "cell": {"a": 10.407, "b": 4.174, "c": 19.621}, "sites": [["K", "4c", 0.215, 0.25, 0.0414], ["Sn", "4c", 0.0176, 0.25, 0.6217], ["Sn", "4c", 0.3287, 0.25, 0.3512], ["Sn", "4c", 0.3898, 0.25, 0.7417], ["As", "4c", 0.0156, 0.25, 0.8793], ["As", "4c", 0.1262, 0.25, 0.4318], ["As", "4c", 0.2736, 0.25, 0.2188]]}}, "notes_on_the_results": {"notes": ["With a gap as narrow as this crystal's, r²SCAN+rVV10 can put the wrong valley lowest, as it does in Ge.", "Through its 2 As, Sn1 shares corners with 4 Sn (Sn–As–Sn 97 to 102°). Through its 4 As, Sn2 shares corners with 8 Sn (Sn–As–Sn 89 to 102°). Through its 3 As, Sn3 shares corners with 6 Sn (Sn–As–Sn 89 to 99°). That count leaves out K.", "No moments survive from a start with parallel spins.", "The band gap is indirect, from a point near k = (0, 0.09, 0) to a point near k = (0.38, 0, 0.01). At their nearest, the two edges' k-points lie 0.27 Å⁻¹ apart. The least direct gap lies at a point near k = (0.34, 0, 0). Here k is in the reciprocal axes of the conventional cell.", "At its size, the gap in r²SCAN+rVV10 is typically 20 to 40% too narrow, by our tests, and can be under half the real one."]}, "run_times": {"relaxation_and_ground_state": ["r²SCAN+rVV10 single point, 2 runs (28 atoms): 30 s (12 k-points, spin-polarised) and 41 s (16 k-points) on 4 vCPUs (Intel Xeon).", "r²SCAN+rVV10 single point (28 atoms, 48 k-points): 18 s on 16 vCPUs (AMD EPYC).", "r²SCAN+rVV10 relaxation (28 atoms, 20 k-points, 11 steps): 2.1 min on 4 vCPUs (Intel Xeon Platinum 8488C).", "r²SCAN+rVV10 single point with band energies, 3 runs (28 atoms, 36 k-points): from 15 s (bands at 5 k-points) to 25 s (bands at 54 k-points) on 16 vCPUs, summing to 59 s.", "r²SCAN+rVV10 single point with band energies (28 atoms, 36 k-points, bands at 21 k-points): 78 s on 4 vCPUs (Intel Xeon Platinum 8375C).", "r²SCAN+rVV10+SOC single point with band energies (28 atoms, 16 k-points, bands at 15 k-points): 62 s on 16 vCPUs (AMD EPYC).", "Together these used 55 vCPU-minutes."]}}